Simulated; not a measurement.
{"series": "added Cl (1/2 for each (1×1) cell), on bare fcc (110) faces of the class: metal", "what_changes": "the material, and with it the slab's cell and thickness", "about": "These values are gathered from the members' own records, and the series may have further members that aren't given here. A pair of members is compared in the methods that have both. The methods disagree on it if two put it in opposite orders, each by more than any stated margin, and it's otherwise too close to tell if one is within that margin. Signs are counted likewise. A percentage is null where the mean size is within the margin. Agreement between methods doesn't show that they're right.", "quantities": [{"quantity": "the mean energy of 1/2 Cl₂(g) → Cl(surface), in eV", "methods_and_checks": ["r²SCAN+rVV10, on the lowest structures that a search on learned potentials and DFT's relaxations found. A mean or a change counts from the starting surface. RPBE and rev-vdW-DF2 are single points on the r²SCAN+rVV10 structures and lattice, and of those only rev-vdW-DF2 has dispersion. The cell keeps the untreated lattice, so a modified layer can be strained. Energies have no zero-point, thermal or spin–orbit terms, and none is a barrier. Against measurements, r²SCAN+rVV10 overbound atoms on metals by a mean 12% of their bonds (28% for halogens), where RPBE erred by 5%, and its shifts of levels were off by 38%. Both missed our marks."], "members": [{"member": "bare Al(110), at 4.4 per nm²", "note": "The added atoms lie on the surface, and break none of its back bonds.", "r²SCAN+rVV10": -2.51, "RPBE": -2.06, "rev-vdW-DF2": -2.31}, {"member": "bare Cu(110), at 5.6 per nm²", "note": "The added atoms lie on the surface, and break none of its back bonds.", "r²SCAN+rVV10": -2.57, "RPBE": -1.85, "rev-vdW-DF2": -2.23}, {"member": "bare Pd(110), at 4.7 per nm²", "note": "The added atoms lie on the surface, and break none of its back bonds. Its own record lists a doubt.", "r²SCAN+rVV10": -2.14, "RPBE": -1.45, "rev-vdW-DF2": -1.92}, {"member": "bare Pt(110), at 4.6 per nm²", "note": "The added atoms lie on the surface, and break none of its back bonds. Its own record lists a doubt.", "r²SCAN+rVV10": -2.18, "RPBE": -1.56, "rev-vdW-DF2": -1.99}], "agreement": {"margin": 0.03, "all methods": {"on_each_member's_sign": {"agree": 4, "disagree": 0}, "on_each_pair's_order": {"agree": 5, "disagree": 1}}, "RPBE against r²SCAN+rVV10": {"on_each_member's_sign": {"agree": 4, "disagree": 0}, "on_each_pair's_order": {"agree": 5, "disagree": 1}, "mean_difference": 0.62, "mean_absolute_difference_as_percent_of_the_mean_size": 26.4, "mean_absolute_difference_in_changes_between_members_as_percent_of_their_mean_size": 54.3}, "rev-vdW-DF2 against r²SCAN+rVV10": {"on_each_member's_sign": {"agree": 4, "disagree": 0}, "on_each_pair's_order": {"agree": 5, "disagree": 1}, "mean_difference": 0.237, "mean_absolute_difference_as_percent_of_the_mean_size": 10.1, "mean_absolute_difference_in_changes_between_members_as_percent_of_their_mean_size": 29.0}}}, {"quantity": "the change of the work function, in eV", "methods_and_checks": ["r²SCAN+rVV10, on the lowest structures that a search on learned potentials and DFT's relaxations found. A mean or a change counts from the starting surface. RPBE and rev-vdW-DF2 are single points on the r²SCAN+rVV10 structures and lattice, and of those only rev-vdW-DF2 has dispersion. The cell keeps the untreated lattice, so a modified layer can be strained. Energies have no zero-point, thermal or spin–orbit terms, and none is a barrier. Against measurements, r²SCAN+rVV10 overbound atoms on metals by a mean 12% of their bonds (28% for halogens), where RPBE erred by 5%, and its shifts of levels were off by 38%. Both missed our marks."], "members": [{"member": "bare Al(110), at 4.4 per nm²", "r²SCAN+rVV10": 0.99, "RPBE": 1.0, "rev-vdW-DF2": 1.0}, {"member": "bare Cu(110), at 5.6 per nm²", "r²SCAN+rVV10": 1.45, "RPBE": 1.43, "rev-vdW-DF2": 1.29}, {"member": "bare Pd(110), at 4.7 per nm²", "note": "Its own record lists a doubt.", "r²SCAN+rVV10": 1.22, "RPBE": 1.11, "rev-vdW-DF2": 0.96}, {"member": "bare Pt(110), at 4.6 per nm²", "note": "Its own record lists a doubt.", "r²SCAN+rVV10": 0.49, "RPBE": 0.42, "rev-vdW-DF2": 0.25}], "agreement": {"margin": 0.03, "all methods": {"on_each_member's_sign": {"agree": 4, "disagree": 0}, "on_each_pair's_order": {"agree": 5, "disagree": 1}}, "RPBE against r²SCAN+rVV10": {"on_each_member's_sign": {"agree": 4, "disagree": 0}, "on_each_pair's_order": {"agree": 6, "disagree": 0}, "mean_difference": -0.0475, "mean_absolute_difference_as_percent_of_the_mean_size": 5.1, "mean_absolute_difference_in_changes_between_members_as_percent_of_their_mean_size": 13.2}, "rev-vdW-DF2 against r²SCAN+rVV10": {"on_each_member's_sign": {"agree": 4, "disagree": 0}, "on_each_pair's_order": {"agree": 5, "disagree": 1}, "mean_difference": -0.162, "mean_absolute_difference_as_percent_of_the_mean_size": 16.1, "mean_absolute_difference_in_changes_between_members_as_percent_of_their_mean_size": 28.6}}}]}